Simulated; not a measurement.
{"formula": "SrPt2B2C", "space_group": "I4/mmm", "property": "orbital make-up of the electronic states", "method": {"name": "r²SCAN, with Löwdin's projections of the states", "program": "our DFT code", "known_error": "In our tests on 61 crystals, our DFT code and VASP agreed within 0.05 eV on a centre and 1 point on a share nine times in ten, but another choice of orbitals often changes a share by 10 to 60% of itself, and typically moves a centre by 0.1 eV, or by 0.3 for an early metal's d and 0.7 for a metal's p."}, "notes": ["Our DFT code projects the states on free atoms' orbitals, made orthogonal by Löwdin's method, and our own script averages over energy, so counts and shares are approximate.", "A shell's centre is the mean energy of the middle 80% of its filled states, over all its element's atoms, and its marks are the means around their 10% and 90% points. Its count includes its share of the bonds, so a formally empty shell has one too.", "Energies are from the Fermi level, and states are counted down to −12 eV, or −17 for B 2p and C 2p. A shell may have gaps between its marks, so its centre is a mean and needn't be a level. Weight in a distant band can pull a mark far out, and the centre too.", "Densities of states are of both spins, and are converged to about 5%, except beside narrow peaks and in dips. Those at the Fermi level are averaged over about 0.1 eV, so beside a steep edge they take in its tail.", "The rest of the states lies in shells that aren't named, such as most elements' outer s, or in no orbital, as between the atoms. Most metals' empty p shells aren't projected on, so their neighbours' counts and shares take in part of that weight.", "The empty d shell of Sr is projected on for the shares, and not for the counts.", "The d shell of Sr is wide enough to take in part of the neighbours' states, so its weight at the Fermi level can be too high.", "These states are calculated without spin–orbit coupling, which would split Pt 5d."], "structure": {"cell": {"a": 3.912, "c": 10.551}, "sites": [["Sr", "2a", 0, 0, 0], ["Pt", "4d", 0, 0.5, 0.25], ["B", "4e", 0, 0, 0.3606], ["C", "2b", 0, 0, 0.5]], "relaxed_in": "r²SCAN", "starting_structure": "a calculated one from the Alexandria database"}, "values": {"filled_shells": {"Pt 5d": {"electrons_per_atom": 8.9, "centre_eV": -4.2, "lower_mark_eV": -6.8, "upper_mark_eV": -2.0}, "B 2p": {"electrons_per_atom": 2.5, "centre_eV": -5.32, "lower_mark_eV": -9.2, "upper_mark_eV": -2.0}, "C 2p": {"electrons_per_atom": 3.6, "centre_eV": -3.86, "lower_mark_eV": -9.2, "upper_mark_eV": -1.1}}, "states_at_the_fermi_level_per_eV_per_atom": 0.13, "mean_states_per_eV_per_atom_in_ranges_from_the_fermi_level": {"−1.5 to 0 eV": 0.28, "−0.3 to 0 eV": 0.14, "0 to 0.3 eV": 0.13, "0 to 1.5 eV": 0.29}, "shares_at_the_fermi_level_percent": {"Pt 5d": 28, "B 2p": 22, "Sr 4d": 15, "C 2p": 9, "the rest": 26}, "states_at_the_fermi_level_per_eV_per_atom_of_its_element": {"Sr 4d": 0.12, "Pt 5d": 0.11, "B 2p": 0.087, "C 2p": 0.073}}, "ground_state": {"method": "r²SCAN", "program": "our DFT code", "energy_above_hull_meV_per_atom": 39, "magnetic_order": "none"}, "notes_on_the_results": {"notes": ["Within 1.5 eV of the Fermi level the density of states, per eV and atom and averaged over about 0.1 eV, is highest (0.65) at the lower end of that range. Within 1.5 eV of the Fermi level it is lowest (0.12) at +0.25 eV."]}, "run_times": {"this_property": ["Our DFT code, r²SCAN single point with density of states, 2 runs (6 atoms, 10×10×10 k-mesh, 18×18×18 k-mesh for the density of states): 8 to 10 s each on 16 vCPUs (AMD EPYC).", "Of these, the runs added for the analysis of the shells (methods run: r²SCAN) used 2.1 vCPU-minutes.", "Of these, the runs added for the analysis of the Fermi level (methods run: r²SCAN) used 2.7 vCPU-minutes.", "A calculation may also rest on runs that weren't added for it."]}}